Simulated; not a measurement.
{"formula": "C15H13MnN2O4", "space_group": "P-1", "property": "Bader charges", "method": {"name": "r²SCAN+rVV10, with Bader's analysis of the density", "program": "our DFT code", "known_error": "In our tests on over 100 crystals, our DFT code's and VASP's mean charges of an element differed by 0.01 e in the median, and by about 0.3 e at most, in perchlorates, where our DFT code's match a calculation with all the electrons."}, "notes": ["Sites are numbered by element in the order of the structure's list, and are given only where an element's atoms differ by 0.05 e or more.", "A Bader charge is not an oxidation state: in a salt it's usually smaller, and in an alloy it also counts how the atoms share the space.", "Our own script averages the atoms' charges, and gives any maximum of the density on a bond between two like atoms of a non-metal or metalloid to those atoms.", "The remaining notes are on the crystal's structure and ground state.", "In a crystal of molecules, the gap in r²SCAN+rVV10 was typically 35 to 45% narrower than by G₀W₀ in our tests."], "values": {"mean_charges_e": {"N": -1.29, "H": 0.06, "Mn": 1.19, "C": 0.36, "O": -1.21}, "charges_of_unlike_sites_e": {"H1": -0.03, "H2": -0.02, "H3": 0.11, "H4": 0.02, "H5": 0.01, "H6": 0.04, "H7": 0.08, "H8": 0.08, "H9": 0.09, "H10": 0.09, "H11": 0.12, "H12": 0.13, "H13": 0.08, "C1": 0.48, "C2": 0.5, "C3": 0.53, "C4": 0.27, "C5": 0.0, "C6": 0.5, "C7": -0.01, "C8": -0.01, "C9": -0.02, "C10": 0.92, "C11": -0.01, "C12": 0.89, "C13": 0.93, "C14": 0.51, "C15": -0.03, "O1": -1.14, "O2": -1.24, "O3": -1.24, "O4": -1.24}, "mean_basin_volumes_Å3": {"N": 11.9, "H": 6.2, "Mn": 8.0, "C": 10.1, "O": 17.7}}, "structure": {"cell": {"a": 6.725, "b": 8.151, "c": 14.07, "alpha": 74.24, "beta": 82.62, "gamma": 68.54}, "sites": [["N", "2i", 0.0774, 0.3884, 0.3464], ["N", "2i", 0.3425, 0.4591, 0.2062], ["H", "2i", 0.0346, 0.7927, 0.7941], ["H", "2i", -0.0128, 0.4261, 0.1658], ["H", "2i", 0.0166, 0.8047, 0.5492], ["H", "2i", 0.1031, 0.5982, 0.9988], ["H", "2i", 0.0772, 0.831, 0.948], ["H", "2i", 0.0946, 0.2276, 0.9518], ["H", "2i", 0.0626, 0.8998, 0.199], ["H", "2i", 0.1474, 0.1574, 0.6867], ["H", "2i", 0.3174, 0.5848, 0.4808], ["H", "2i", 0.3894, 0.2498, 0.5519], ["H", "2i", 0.3358, 0.9414, 0.0686], ["H", "2i", 0.3859, 0.3351, 0.9739], ["H", "2i", 0.3924, 0.6388, 0.8809], ["Mn", "2i", 0.317, 0.2163, 0.2798], ["C", "2i", 0.0113, 0.2619, 0.0195], ["C", "2i", 0.0409, 0.5683, 0.3079], ["C", "2i", 0.0517, 0.6605, 0.5794], ["C", "2i", 0.0795, 0.2794, 0.1772], ["C", "2i", 0.1256, 0.2993, 0.6564], ["C", "2i", 0.1915, 0.6082, 0.2289], ["C", "2i", 0.1859, 0.7831, 0.18], ["C", "2i", 0.2214, 0.5355, 0.5415], ["C", "2i", 0.2597, 0.3512, 0.5807], ["C", "2i", 0.2463, 0.0232, 0.338], ["C", "2i", 0.3381, 0.8062, 0.1066], ["C", "2i", 0.4822, 0.8431, 0.6316], ["C", "2i", 0.4937, 0.9061, 0.7985], ["C", "2i", 0.4895, 0.4832, 0.1351], ["C", "2i", 0.5067, 0.3472, 0.9162], ["O", "2i", 0.1672, 0.2421, 0.0842], ["O", "2i", 0.1944, 0.8986, 0.3738], ["O", "2i", 0.3468, 0.8985, 0.5756], ["O", "2i", 0.369, 0.9841, 0.8503]], "relaxed_in": "r²SCAN+rVV10", "starting_structure": "a measured one from the Crystallography Open Database"}, "ground_state": {"method": "r²SCAN+rVV10", "program": "our DFT code", "energy_above_hull_meV_per_atom": 277, "magnetic_order": "none"}, "notes_on_the_results": {"notes": ["The basins leave out 3% of the cell, where the density is under 0.001 electrons per bohr³.", "The remaining notes are on the crystal's structure and ground state.", "Its volume ends 8% smaller than in the measured structure from which it began. The calculation leaves out thermal and zero-point expansion."]}, "run_times": {"this_property": ["Our DFT code, r²SCAN+rVV10 single point with Bader charges (70 atoms, 72 k-points): 1.7 min on 16 vCPUs (Intel Xeon)."]}}